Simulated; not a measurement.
{"formula": "Ca2CuGa7", "space_group": "P-4m2", "property": "electric field gradients and quadrupole couplings", "method": {"name": "r²SCAN", "program": "dft", "known_error": "In our tests on 74 crystals, 83 quadrupole couplings of various elements lay typically 10% from the measured ones, and within 25% four times in five, though small ones can be far off."}, "notes": ["The gradients are for atoms at rest. Vzz is the tensor's principal value of largest size. A coupling is the size of eQVzz/h, for the isotope's tabulated quadrupole moment Q (Stone, IAEA, INDC(NDS)-0833, 2021). A site's number counts its element's sites in the structure's order."], "caution": "Some of these results are doubtful; see the notes after them.", "structure": {"cell": {"a": 4.177, "c": 10.853}, "sites": [["Ca", "2g", 0, 0.5, 0.2408], ["Cu", "1a", 0, 0, 0], ["Ga", "1b", 0.5, 0.5, 0], ["Ga", "1c", 0.5, 0.5, 0.5], ["Ga", "1d", 0, 0, 0.5], ["Ga", "2g", 0, 0.5, 0.642], ["Ga", "2g", 0, 0.5, 0.8701]], "relaxed_in": "r²SCAN", "starting_structure": "a calculated one from the Alexandria database"}, "values": {"sites": {"Ca": {"Vzz_1e21_V_per_m2": -0.93, "asymmetry": 0.98, "isotope": "43Ca", "quadrupole_coupling_size_MHz": 0.916, "highest_NQR_line_MHz": 0.176}, "Cu": {"Vzz_1e21_V_per_m2": -2.24, "asymmetry": 0.0, "Vzz_axis": "along c", "isotope": "63Cu", "quadrupole_coupling_size_MHz": 11.9, "highest_NQR_line_MHz": 5.97}, "Ga1": {"Vzz_1e21_V_per_m2": -4.09, "asymmetry": 0.0, "isotope": "69Ga", "quadrupole_coupling_size_MHz": 16.9, "highest_NQR_line_MHz": 8.46}, "Ga2": {"Vzz_1e21_V_per_m2": -5.23, "asymmetry": 0.0, "isotope": "69Ga", "quadrupole_coupling_size_MHz": 21.6, "highest_NQR_line_MHz": 10.8}, "Ga3": {"Vzz_1e21_V_per_m2": -5.67, "asymmetry": 0.0, "isotope": "69Ga", "quadrupole_coupling_size_MHz": 23.5, "highest_NQR_line_MHz": 11.7}, "Ga4": {"Vzz_1e21_V_per_m2": -3.6, "asymmetry": 0.15, "isotope": "69Ga", "quadrupole_coupling_size_MHz": 14.9, "highest_NQR_line_MHz": 7.47}, "Ga5": {"Vzz_1e21_V_per_m2": 0.96, "asymmetry": 0.73, "isotope": "69Ga", "quadrupole_coupling_size_MHz": 3.98, "highest_NQR_line_MHz": 2.16}}}, "ground_state": {"method": "r²SCAN", "program": "dft", "energy_above_hull_meV_per_atom": 10, "magnetic_order": "none"}, "notes_on_the_results": {"notes": ["At Cu, a coarser mesh of k-points changes the gradient by 8%.", "By Löwdin's projections, Cu's d orbitals hold 9.72 electrons, and dxy + dx²−y² − (dxz + dyz)/2 − dz² is +0.02, with z along the axis of Vzz. These counts move charge from anions to cations, so they compare only between sites with like neighbours, and to about 0.03 electron. A positive imbalance makes Vzz more positive, but uneven p orbitals, which aren't counted, often outweigh it.", "At Ca, Ga1, Ga2, Ga3, Ga4 and Ga5, a coarser mesh of k-points may change the gradient by up to a quarter, or by 0.04 × 10²¹ V/m² where it is small.", "Where the asymmetry is near 1, Vzz's sign and axis say little.", "The remaining notes are on the crystal's structure and ground state.", "The crystal lies 10 meV per atom above another structure of this formula, one built by analogy with a form of Ca₂AuGa₇, in space group P4mm."]}, "run_times": {"this_property": ["r²SCAN single point with electric field gradients (10 atoms, 2,000 k-points): 35 s on 16 vCPUs (AMD EPYC).", "r²SCAN single point with electric field gradients (10 atoms, 968 k-points): 50 s on 4 vCPUs (AMD EPYC).", "r²SCAN single point (10 atoms, 432 k-points): 48 s on 4 vCPUs (AMD EPYC).", "Together these used 16 vCPU-minutes."]}}